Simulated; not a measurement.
{"formula": "La2Ni4AlSn3", "space_group": "P-4m2", "property": "optical response and colour of a metal", "method": {"name": "r²SCAN", "program": "dft", "known_error": "In our tests on 21 metals, its reflectance near 633 nm missed the measured one by 4 percentage points in the median, but by 19 to 28 in copper, TiN and AuAl₂, and in an earlier test by 38 in VN."}, "notes": ["The spectrum is that of independent particles, without local fields or spin–orbit coupling. The free electrons' damping isn't calculated, but taken as 0.1 eV. The transitions between bands are smeared by 0.1 eV, and their lifetimes, which would smooth peaks and dips, are left out.", "A reflectance is a flat surface's at normal incidence, and the colour is that of its mirror reflection in daylight. They and ε are means over polarisations. The film is free-standing and has that mean ε, and the sunlight is AM1.5G. The sphere is far smaller than the wavelength, and a value for a range is a mean over photon energy.", "r²SCAN misplaces the f levels of La, so the transitions from or to them are unreliable.", "The lowest plasmon is taken as the first energy at which ε₁ rises through zero with an ε₂ under 2, or under 5 if that zero is sharp. The strongest peak of energy loss can lie far higher. Over 8 eV ε₁ often grazes zero, so the plasmon can be many eV wide, and another zero could have counted. Its energy hasn't been tested against measurement."], "structure": {"cell": {"a": 4.389, "c": 10.207}, "sites": [["La", "2g", 0, 0.5, 0.2469], ["Ni", "1a", 0, 0, 0], ["Ni", "1b", 0.5, 0.5, 0], ["Ni", "2g", 0, 0.5, 0.6243], ["Al", "1c", 0.5, 0.5, 0.5], ["Sn", "1d", 0, 0, 0.5], ["Sn", "2g", 0, 0.5, 0.8736]], "relaxed_in": "r²SCAN", "starting_structure": "a calculated one from the Alexandria database"}, "values": {"unscreened_plasma_energy_of_free_electrons_eV": 4.0, "least_unscreened_plasma_energy_over_polarisations_eV": 3.13, "polarisation_of_plasmon_and_onset": "across c", "lowest_plasmon_eV": 13.68, "interband_onset_eV": null, "reflectance_percent": {"450 nm": 43, "550 nm": 43, "633 nm": 47, "650 nm": 48}, "permittivity_at_633_nm": {"ε1": -0.83, "ε2": 13}, "interband_ε2": {"0.5 eV": 66, "0.75 eV": 29, "1 eV": 21, "1.25 eV": 16, "1.5 eV": 15, "2 eV": 13, "3 eV": 9.2, "5 eV": 8.2}, "plasmonic_quality_−ε1/ε2_at_633_nm": 0.06, "colour_CIELAB": {"L*": 72, "a*": 3, "b*": 2, "C*": 3}, "sunlight_absorbed_by_an_opaque_piece_percent": 44, "daylight_through_a_10_nm_film_percent": 37, "width_of_hyperbolic_range_eV": 0.0, "absorption_of_a_small_sphere_in_water_um2_per_um3": {"400 to 700 nm": 21, "700 to 1350 nm": 8.2}, "mean_interband_ε2_from_800_to_2500_nm": 25}, "ground_state": {"method": "r²SCAN", "program": "dft", "energy_above_hull_meV_per_atom": 63, "magnetic_order": "none"}, "notes_on_the_results": {"notes": ["The free electrons' plasma energy is 4.00 eV (4.4 across c and 3.1 along c). The plasmon is given for light polarised across c, where the crystal conducts best. That polarisation's ε₁ first rises through zero at 2.53 eV, but with an ε₂ of 11 that is too damped to count as a plasmon. The lowest zero that is sharp, or has little loss, is the plasmon at 13.68 eV.", "Up to 8 eV, the mean ε₂ of the transitions between bands has a local peak of 11 at 4.0 eV. For light polarised across c, the ε₂ of the transitions between bands is already over 1 at 0.3 eV, the lowest energy that is looked at, so no onset is given. A clear window, in which it stays under 1 just above the plasmon, is looked for only where the plasmon lies under 5 eV.", "At 633 nm, depending on the polarisation, it reflects 50% across c and 42% along c, a contrast of 8 points.", "Between 0.5 and 5 eV, a small sphere of it in water absorbs with its most prominent peak at 3.10 eV, where its cross-section for each volume is 31 μm² per μm³ and ε is 0.53 + 7.8i for the polarisation that absorbs most. By 5 eV that cross-section has risen further, to 61. The sphere's plasmon needs ε₁ near −3.5 and a small ε₂.", "From 2.03 eV to 2.53 eV, ε₁ is negative for one polarisation and positive for another, and that is the widest of several such stretches. But to count as hyperbolic it has to be larger in size than ε₂ in both, and no such range is 0.05 eV wide. Within that stretch it comes nearest at 2.20 eV, where ε is −1.7 + 13i across c and 2.5 + 7.8i along c."]}, "run_times": {"this_property": ["r²SCAN single point with independent-particle optics (10 atoms, 294 k-points, 147-point k-mesh for the optics, 174 bands, k·p interpolation between the k-points): 2.1 min on 4 vCPUs (AMD EPYC)."]}}